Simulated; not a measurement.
{"formula": "Sc8As3NS3", "space_group": "R-3m", "property": "optical response and colour of a metal", "method": {"name": "r²SCAN", "program": "dft", "known_error": "In our tests on 21 metals, its reflectance near 633 nm missed the measured one by 4 percentage points in the median, but by 19 to 28 in copper, TiN and AuAl₂, and in an earlier test by 38 in VN."}, "notes": ["The spectrum is that of independent particles, without local fields or spin–orbit coupling. The free electrons' damping isn't calculated, but taken as 0.1 eV. The transitions between bands are smeared by 0.1 eV, and their lifetimes, which would smooth peaks and dips, are left out.", "A reflectance is a flat surface's at normal incidence, and the colour is that of its mirror reflection in daylight. They and ε are means over polarisations. The film is free-standing and has that mean ε, and the sunlight is AM1.5G. The sphere is far smaller than the wavelength, and a value for a range is a mean over photon energy. The dip is the lowest clear local minimum from 390 to 750 nm, and its place is only rough.", "The lowest plasmon is taken as the first energy at which ε₁ rises through zero with an ε₂ under 2, or under 5 if that zero is sharp. The strongest peak of energy loss can lie far higher. Over 8 eV ε₁ often grazes zero, so the plasmon can be many eV wide, and another zero could have counted. Its energy hasn't been tested against measurement."], "structure": {"cell": {"a": 7.394, "c": 18.301}, "sites": [["Sc", "6c", 0, 0, 0.2507], ["Sc", "18h", 0.1477, 0.8523, 0.0721], ["As", "9d", 0.5, 0, 0.5], ["N", "3a", 0, 0, 0], ["S", "9e", 0.5, 0, 0]], "relaxed_in": "r²SCAN", "starting_structure": "a calculated one from the Alexandria database"}, "values": {"unscreened_plasma_energy_of_free_electrons_eV": 2.72, "least_unscreened_plasma_energy_over_polarisations_eV": 2.6, "polarisation_of_plasmon_and_onset": "none, as they are those of the mean ε", "lowest_plasmon_eV": 17.89, "interband_onset_eV": null, "reflectance_percent": {"450 nm": 33, "550 nm": 30, "633 nm": 28, "650 nm": 27}, "permittivity_at_633_nm": {"ε1": 4.4, "ε2": 6.6}, "dip_in_reflectance": {"wavelength_nm": 670, "reflectance_percent": 27}, "interband_ε2": {"0.5 eV": 40, "0.75 eV": 15, "1 eV": 16, "1.25 eV": 12, "1.5 eV": 8.4, "2 eV": 6.8, "3 eV": 9.2, "5 eV": 6.7}, "colour_CIELAB": {"L*": 62, "a*": -1, "b*": -3, "C*": 3}, "sunlight_absorbed_by_an_opaque_piece_percent": 57, "daylight_through_a_10_nm_film_percent": 49, "width_of_hyperbolic_range_eV": 0.0, "absorption_of_a_small_sphere_in_water_um2_per_um3": {"400 to 700 nm": 15, "700 to 1350 nm": 13}, "mean_interband_ε2_from_800_to_2500_nm": 15}, "ground_state": {"method": "r²SCAN", "program": "dft", "energy_above_hull_meV_per_atom": 104, "magnetic_order": "none"}, "notes_on_the_results": {"notes": ["The free electrons' plasma energy is 2.72 eV (2.8 across c and 2.6 along c). The mean ε₁ first rises through zero at 1.63 eV, but with an ε₂ of 7.3 that is too damped to count as a plasmon. The lowest zero that is sharp, or has little loss, is the plasmon at 17.89 eV.", "Up to 8 eV, the mean ε₂ of the transitions between bands has a local peak of 10 at 3.2 eV. It is already over 1 at 0.3 eV, the lowest energy that is looked at, so no onset is given. A clear window, in which it stays under 1 just above the plasmon, is looked for only where the plasmon lies under 5 eV.", "At 633 nm, depending on the polarisation, it reflects 29% across c and 26% along c, a contrast of 3 points.", "Between 0.5 and 5 eV, a small sphere of it in water absorbs with its most prominent peak at 1.65 eV, where its cross-section for each volume is 19 μm² per μm³ and ε is 0.38 + 6.8i for the polarisation that absorbs most. By 5 eV that cross-section has risen further, to 47. The sphere's plasmon needs ε₁ near −3.5 and a small ε₂.", "From 6.74 eV to 7.03 eV, ε₁ is negative for one polarisation and positive for another. But to count as hyperbolic it has to be larger in size than ε₂ in both, and no such range is 0.05 eV wide. Within that stretch it comes nearest at 6.89 eV, where ε is 0.26 + 6.1i across c and −0.27 + 6.2i along c."]}, "run_times": {"this_property": ["r²SCAN single point with independent-particle optics (15 atoms, 6×6×6 k-mesh, 203 bands, k·p interpolation between the k-points): 2.6 min on 4 vCPUs (Intel Xeon)."]}}